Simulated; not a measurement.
{"formula": "CrFeCoGa", "space_group": "F-43m", "property": "plasma frequency and Fermi velocity", "method": {"name": "r²SCAN", "program": "The DFT code and BoltzTraP2 26.3.1", "known_error": "In our tests on 28 metals, its plasma frequencies missed the measured ones by 13% in the median and were mostly too high, most of all in the magnets Fe and FeSn, at 1.7 and 2.6 times the measured."}, "notes": ["BoltzTraP2 interpolated the bands from 145 irreducible k-points. The sums over the Fermi surface are at 300 K, without spin–orbit coupling. The plasma frequency is Drude's, unscreened. All electrons are taken to have one mean free path λ, which isn't calculated. Correlations that make electrons heavier are left out.", "These are the figures of the magnetic order that is given, and can change much with that order.", "The remaining notes are on the crystal's structure and ground state.", "r²SCAN puts the magnetic metals Cr, Fe and Co too low in energy beside many of their compounds, so one that has been made can seem unstable, most of all where that element is among its competing phases.", "r²SCAN can give a metal moments that are too large, or that the real one lacks, and can choose the wrong order."], "values": {"plasma_frequency_eV": 1.27, "rms_fermi_velocity_1e5_m_per_s": 1.49, "resistivity_times_mean_free_path_1e-16_ohm_m2": 50.3, "spin_polarisation_of_current_percent": 14}, "structure": {"cell": {"a": 5.773}, "sites": [["Cr", "4a", 0, 0, 0], ["Fe", "4c", 0.25, 0.25, 0.25], ["Co", "4d", 0.75, 0.75, 0.75], ["Ga", "4b", 0.5, 0.5, 0.5]], "relaxed_in": "r²SCAN", "starting_structure": "a calculated one from the Materials Cloud three-dimensional crystals database, as copied in the data set Massive Atomic Diversity"}, "ground_state": {"method": "r²SCAN", "program": "dft", "energy_above_hull_meV_per_atom": 182, "magnetic_order": "ferrimagnetic"}, "notes_on_the_results": {"notes": ["The mean plasma frequency is 0.96 eV for the majority spin and 0.83 eV for the minority spin, which add in squares. In these sums the two spins have 0.29 and 0.05 states per eV and atom, with root-mean-square velocities of 1.21 and 2.56 × 10⁵ m/s. With one relaxation time, the current's spin polarisation is 14%, in favour of the majority spin."]}, "run_times": {"this_property": ["r²SCAN single point with band energies, 3 runs (4 atoms, 16×16×16 k-mesh, spin-polarised): from 18 s (bands at 72 k-points) to 32 s (bands at 320 k-points) on 4 vCPUs (AMD EPYC), summing to 68 s.", "BoltzTraP2, band interpolation and Boltzmann transport, 2 runs (4 atoms, 10 bands): 7 s (72 irreducible k-points) and 7 s (145 irreducible k-points) on 4 vCPUs (AMD EPYC).", "Together these used 5.5 vCPU-minutes."]}}